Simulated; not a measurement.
{"formula": "Li2Tl2NpTe4", "space_group": "C2/m", "property": "effective masses", "method": {"name": "r²SCAN+rVV10 without spin–orbit coupling or phonons, as the bare bands' conductivity masses, averaged over each edge's carriers at 300 K", "program": "The DFT code and BoltzTraP2 26.3.1", "known_error": "We have no test on magnets or on bands as narrow as its electrons', whose masses depend strongly on the functional, and whose real carriers often hop as small polarons."}, "notes": ["A carrier's mass is the harmonic mean over directions.", "The distance to the next band is the least at one k-point, among the states within 0.1 eV of the edge.", "The masses are averaged over magnetic domains.", "The moments are held in their order, which a real crystal may have lost at 300 K. Another order, even of nearly the same energy, can halve or double a heavy mass.", "In reality an actinide's 5f bands are much changed by spin–orbit coupling and by correlation, which are left out, so the figures for any edge that is made of them are only a rough guide.", "The remaining notes are on the crystal's structure and ground state.", "A partly filled 5f shell has several states in r²SCAN, and a calculation can end in one that is up to 0.1 eV per atom above the lowest, with another gap and another ranking of the magnetic orders.", "The ground state's moments on neptunium are the spins alone, without the orbital moments that spin–orbit coupling brings. The real moments on neptunium, and their order, may be quite different, or they may vanish.", "With moments on an open 5f shell, the gap in r²SCAN+rVV10 was typically one to two thirds of HSE06's in our tests, both without spin–orbit coupling, which may narrow them.", "With spin–orbit coupling a gap in r²SCAN+rVV10 is usually too narrow, so it needn't be nearer the real one than the gap without.", "r²SCAN+rVV10 can choose the wrong magnetic order, or give one to a crystal that really has none."], "structure": {"cell": {"a": 16.26, "b": 4.499, "c": 8.136, "beta": 111.64}, "sites": [["Li", "4i", 0.3155, 0, 0.0074], ["Tl", "4i", 0.1372, 0, 0.5607], ["Np", "2a", 0, 0, 0], ["Te", "4i", 0.2018, 0, 0.1978], ["Te", "4i", 0.4865, 0, 0.2448]], "relaxed_in": "r²SCAN+rVV10", "starting_structure": "a calculated one from the Alexandria database"}, "values": {"electron_mass_mₑ": 3.9, "electron_masses_by_direction_mₑ": {"along b": 2.4, "at 17° from [101]": 3.8, "at 22° from [10−1]": 12}, "electron_density_of_states_mass_mₑ": 6.1, "effective_density_of_conduction_states_at_300_K_per_cm3": 3.8e+20, "distance_to_the_next_conduction_band_of_its_spin_eV": 0.01, "hole_mass_mₑ": 1.2, "hole_masses_by_direction_mₑ": {"at 27° from [101]": 0.88, "along b": 1.0, "at 12° from [10−1]": 3.0}, "hole_density_of_states_mass_mₑ": 1.8, "effective_density_of_valence_states_at_300_K_per_cm3": 6e+19, "distance_to_the_next_valence_band_of_its_spin_eV": 0.04}, "ground_state": {"method": "r²SCAN+rVV10", "program": "dft", "energy_above_hull_meV_per_atom": 47, "magnetic_order": "antiferromagnetic"}, "notes_on_the_results": {"notes": ["The magnetic cell is twice as large as the crystal's primitive cell. That folds the bands, so the next band can be the same one, brought from another wavevector."]}, "run_times": {"this_property": ["r²SCAN+rVV10 single point with band energies, 5 runs (18 atoms, 200 k-points, spin-polarised): from 12 min (bands at 61 k-points) to 27 min (bands at 320 k-points) on 16 vCPUs (Intel Xeon), summing to 96 min.", "BoltzTraP2, band interpolation and Boltzmann transport (18 atoms, 18 bands, 592 irreducible k-points): 8 s on 4 vCPUs (AMD EPYC).", "Together these used 26 vCPU-hours."]}}